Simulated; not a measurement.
{"formula": "Gd3Mg3Hg2Zn", "space_group": "P-62m", "property": "relaxed structure and formation energy", "method": {"name": "r²SCAN", "program": "our DFT code", "known_error": "On alloys and other crystals with few anions or none in our tests, it missed measured formation enthalpies by 0.05 eV per atom and volumes by 1.5% on average. Its competing phases and elements may have used any of our builds. Put on one zero, their energies agreed within 0.13 meV per atom in nine of ten, but about one magnetic run in fifty ended in another state."}, "notes": ["A learned potential took the relaxation's first steps, and DFT finished it. No distortion of lower symmetry was looked for, except any that an order of spins or orbitals brings, so the crystal may be unstable against one.", "The values with spin–orbit coupling rest on a further run, with no atom moved and the spins started along c. All the others leave it out. In our tests on six compounds, our DFT code and VASP differed by 0.01 eV per atom on average in the coupling's effect on the formation energy.", "The hull is built from a list of measured and predicted phases of these elements, in the same method. Most of those were relaxed by a learned potential and then loosely by DFT, which in a few left the potential's cell as it was.", "The states at the Fermi level are averaged over about 0.1 eV.", "Our list of phases has no other structure of this formula, so none was compared.", "r²SCAN can choose the wrong magnetic order in a metal."], "caution": "Some of these results are doubtful; see the notes after them.", "values": {"formation_energy_eV_per_atom": -0.392, "energy_above_hull_meV_per_atom": 0, "cohesive_energy_eV_per_atom": 2.57, "band_gap_eV": 0.0, "states_at_fermi_level_per_eV_per_atom": 0.53, "unenhanced_sommerfeld_coefficient_mJ_per_K2_per_mol_of_atoms": 1.25, "density_g_per_cm3": 7.67, "volume_Å3_per_atom": 24.34, "magnetic_order": "antiferromagnetic", "kind_of_order_is_decided_in_this_method": true, "net_moment_μB_per_formula_unit": 0.0, "formation_energy_with_spin_orbit_eV_per_atom": -0.433, "band_gap_with_spin_orbit_eV": 0.0, "states_at_fermi_level_with_spin_orbit_per_eV_per_atom": 0.53, "dimensions_of_bonding": 3, "is_polar": false, "nearest_neighbours_Å": {"Mg–Zn": 2.8, "Mg–Hg": 3.03, "Gd–Hg": 3.14}, "neighbours": {"Gd": "4 Hg at 3.14 Å, 1 Zn at 3.20 Å and 6 Mg (2 at 3.42 and 4 at 3.47 Å)", "Mg": "2 Zn at 2.80 Å, 2 Hg at 3.03 Å, 2 Mg at 3.26 Å and 6 Gd (2 at 3.42 and 4 at 3.47 Å)", "Hg": "3 Mg at 3.03 Å and 6 Gd at 3.14 Å", "Zn": "6 Mg at 2.80 Å and 3 Gd at 3.20 Å"}, "lowest_mixture_of_other_formulas": [{"formula": "GdMgHg", "space_group": "P-62m", "share_of_atoms": 0.667, "formation_energy_eV_per_atom": -0.449, "structure_is_from": "Alexandria"}, {"formula": "GdMgZn", "space_group": "P-62m", "share_of_atoms": 0.333, "formation_energy_eV_per_atom": -0.274, "structure_is_by_analogy": true}], "energy_above_that_mixture_meV_per_atom": -1}, "structure": {"cell": {"a": 7.812, "c": 4.145}, "sites": [["Gd", "3f", 0.4099, 0, 0], ["Mg", "3g", 0.7588, 0, 0.5], ["Hg", "2d", "1/3", "2/3", 0.5], ["Zn", "1a", 0, 0, 0]], "relaxed_in": "r²SCAN", "before_relaxation": {"source": "a calculated one from the Open Quantum Materials Database", "space_group": "P-62m", "cell": {"a": 7.824, "c": 4.16}, "sites": [["Gd", "3f", 0.4066, 0, 0], ["Mg", "3g", 0.7568, 0, 0.5], ["Hg", "2d", "1/3", "2/3", 0.5], ["Zn", "1a", 0, 0, 0]]}}, "notes_on_the_results": {"notes": ["The formation energy is relative to ferromagnetic hcp Gd, hcp Mg, solid Hg and hcp Zn.", "In its magnetic order, a distortion strains the crystal by up to 0.4% and shifts atoms by up to 0.02 Å, which is averaged out in the structure that is given."]}, "run_times": {"relaxation_and_ground_state": ["The learned potential PET-OMat, first guess at the structure, which DFT may not use (9 atoms): 7 s on 4 vCPUs (Intel Xeon).", "Our DFT code, r²SCAN single point, 5 runs (9 atoms, spin-polarised): from 29 s (54 k-points) to 2.0 min (576 k-points) on 4 vCPUs (Intel Xeon), summing to 5.0 min.", "Our DFT code, r²SCAN single point, 8 runs (spin-polarised): from 23 s (18 atoms, 5×5×5 k-mesh, light settings) to 2.3 min (9 atoms, 588 k-points) on 16 vCPUs (Intel Xeon), summing to 7.9 min.", "Our DFT code, r²SCAN relaxation, 5 runs (spin-polarised): from 20 s (9 atoms, 225 k-points, 5 steps) to 5.0 min (9 atoms, 576 k-points, 11 steps) on 16 vCPUs (Intel Xeon), summing to 12 min.", "Our DFT code, r²SCAN single point with band energies (18 atoms, 288 k-points, bands at 102 k-points, spin-polarised): 3.0 min on 16 vCPUs (Intel Xeon).", "Our DFT code, r²SCAN single point with density of states (18 atoms, 48 k-points, 384-point k-mesh for the density of states, spin-polarised): 43 s on 16 vCPUs (Intel Xeon).", "Our DFT code, r²SCAN+SOC single point with density of states (18 atoms, 48 k-points, 384-point k-mesh for the density of states): 2.0 min on 16 vCPUs (Intel Xeon).", "Together these used 7.0 vCPU-hours."]}}